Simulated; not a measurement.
{"material": "amorphous Si₅₁N₃₈H₁₁ at 2.671 g/cm³", "family": "covalent amorphous films", "design": {"base": "Si", "second": "H", "second_percent": 11, "third": "N", "third_percent": 38, "fourth": null, "fourth_percent": 0, "packing": 99}, "nominal_atomic_percent": {"H": 11.0, "N": 38.0, "Si": 51.0}, "method": "One cell of this glass, which learned potentials quenched from the melt and DFT then relaxed. One cell's values scatter about the glass's. Springs hindered gas molecules from forming while it was hot, and where there is Si they also hinder any O from bonding to C or H. The density is an input. So fast a quench leaves far more dangling bonds than a real film has, and the composition may really crystallise or unmix. VASP then calculated the cells in r²SCAN+rVV10 at one k-point, without spin. A cell counts as relaxed if no force is over 0.15 eV/Å. A learned potential proposes how the ions follow a strain or a field, and directions in which it slides are pinned. That can leave one cell's modulus a fifth too high. The moduli are Voigt's averages, an upper bound. Neighbours are counted within 0.4 Å of the sum of their covalent radii but not across four-membered rings, and their means are over the atoms other than hydrogen. The mean bond length averages each kind of bond's median, and leaves out bonds to hydrogen. The formation energy is from the elements' crystals and molecules, whose runs had their own cutoff and k-meshes, with no correction. The electrons' responses are plain r²SCAN's. The spectrum is of independent electrons on a finer mesh, with the empty bands raised by HSE06's shift. The index is at 633 nm, from ε∞ in a finite field, with that spectrum's dispersion. A defect's absorption can pull a cell's index below √ε∞.", "check_against_measurements": {"summary": "Against measurements on deposited films, at their measured densities, this method's mean error, and its root-mean-square error in a change, were: Young's modulus 15% high and 31% (9 cases, and 4 with no value); index 31% high and 76% (10 cases, and 7 with no value); dielectric constant κ 4% low and 23% (13 cases, and 1 with no value). Over amorphous materials of all sorts, they were 1% high and 2% for 50 bond lengths, and 1% high and 13% for 53 coordination numbers. The index did no better than predicting no change. No formation energy or thermal conductivity was compared.", "properties": {"Young's modulus": {"bar": "missed, with an error in a change of 31%, against a bar of 22% and 143% for predicting no change", "least_change_taken_as_resolved": "37%"}, "dielectric constant κ": {"bar": "missed, with an error in a change of 23%, against a bar of 15% and 40% for predicting no change", "least_change_taken_as_resolved": "27%"}, "mean bond length": {"bar": "missed, with an error in a change of 2.7% among films, against a bar of 2% and 22% for predicting no change", "least_change_taken_as_resolved": "4%"}, "mean coordination number": {"bar": "missed, with an error in a change of 13% (15% among films), against a bar of 10% and 69% for predicting no change", "least_change_taken_as_resolved": "17%"}}, "failed": {"refractive index": "an error in a change of 76%, against a bar of 3.5% and 18% for predicting no change"}}, "doubts": ["Its gap in r²SCAN is under 0.25 eV on the spectrum's finer mesh, and defect levels often inflate such a cell's ε∞, which here is 6.7."], "atoms_in_the_cell": {"H": 12, "N": 40, "Si": 54}, "density_g_per_cm3": 2.671, "youngs_modulus_gpa": 168.972, "mean_coordination": 3.66, "mean_bond_length_angstrom": 1.913, "formation_energy_ev_per_atom": -0.585, "pressure_gpa": 1.402, "static_dielectric_constant": 11.247, "refractive_index": 2.54, "bulk_modulus_gpa": 115.565, "shear_modulus_gpa": 67.25, "electronic_dielectric_constant": 6.699, "hse06_gap_between_levels_at_gamma_ev": 0.873, "failures": [], "structure_from_the_learned_potential": {"cubic_cell_side_angstrom": 10.91, "positions_angstrom": {"H": [[2.11, 3.64, 9.923], [7.879, 6.275, 1.053], [1.834, 6.826, 5.845], [2.332, 6.957, 4.196], [6.252, 4.769, 1.839], [8.084, 0.286, 7.361], [0.125, 2.414, 3.542], [3.446, 8.632, 5.479], [1.601, 1.371, 10.574], [5.053, 7.726, 6.635], [10.193, 3.327, 10.378], [9.065, 10.856, 0.416]], "N": [[6.767, 0.703, 5.037], [1.187, 9.423, 0.175], [9.435, 0.407, 4.482], [3.864, 1.787, 9.429], [5.13, 10.258, 6.892], [3.69, 8.023, 0.316], [1.647, 3.251, 5.539], [3.201, 9.745, 9.032], [3.642, 10.718, 0.684], [6.655, 5.068, 5.308], [5.807, 1.568, 0.686], [10.752, 9.576, 2.793], [3.915, 5.733, 1.99], [8.024, 1.504, 9.581], [2.177, 0.454, 3.373], [1.628, 4.426, 2.767], [1.237, 2.067, 8.083], [5.851, 9.006, 4.511], [3.711, 8.491, 2.897], [10.469, 0.007, 9.148], [5.643, 6.094, 10.626], [7.601, 10.068, 2.624], [9.881, 7.852, 0.75], [8.027, 3.15, 0.977], [6.055, 1.881, 7.452], [3.875, 4.487, 4.572], [4.07, 1.682, 5.36], [5.62, 8.364, 9.08], [3.914, 2.67, 2.64], [6.157, 7.409, 2.213], [8.161, 9.494, 9.312], [4.036, 3.673, 7.319], [1.37, 7.124, 1.855], [4.982, 0.374, 3.05], [10.093, 5.111, 1.342], [8.26, 5.05, 9.867], [6.171, 5.42, 7.963], [7.514, 8.551, 6.566], [6.047, 3.407, 9.682], [5.705, 10.738, 9.682]], "Si": [[9.095, 6.646, 3.903], [10.42, 8.706, 6.662], [4.592, 7.279, 9.906], [3.076, 7.249, 1.728], [4.967, 2.733, 8.473], [8.258, 1.636, 4.678], [4.471, 9.941, 1.964], [9.182, 6.565, 1.652], [0.148, 5.3, 7.851], [4.662, 0.785, 10.602], [7.798, 4.814, 4.008], [8.681, 8.396, 5.235], [5.465, 2.015, 2.277], [5.001, 5.68, 5.108], [0.52, 0.516, 7.785], [4.823, 9.845, 8.529], [5.45, 0.937, 6.163], [3.355, 4.317, 2.927], [8.543, 8.417, 7.982], [7.604, 2.896, 2.722], [10.417, 7.339, 10.04], [0.698, 3.663, 4.08], [7.494, 5.084, 6.848], [9.973, 4.935, 5.143], [0.913, 5.399, 1.473], [2.185, 2.219, 9.522], [6.385, 10.494, 3.815], [9.207, 4.157, 0.177], [1.243, 5.637, 10.025], [10.676, 10.856, 5.675], [6.572, 9.035, 1.533], [8.937, 0.056, 9.863], [7.021, 2.376, 10.693], [2.841, 9.481, 10.706], [0.557, 3.187, 6.941], [0.35, 9.385, 9.493], [9.151, 9.896, 3.504], [5.573, 5.979, 1.413], [5.22, 7.653, 3.66], [5.88, 8.854, 6.221], [4.521, 5.373, 7.35], [2.94, 6.422, 8.654], [0.362, 8.569, 1.465], [2.549, 8.416, 4.323], [9.018, 3.04, 6.475], [1.128, 10.207, 3.93], [7.725, 1.626, 7.877], [6.544, 5.031, 9.6], [8.991, 6.103, 8.601], [6.663, 9.33, 10.101], [3.393, 3.245, 5.762], [3.531, 1.265, 3.728], [1.923, 9.515, 7.835], [1.327, 7.284, 7.151]]}}, "structure_relaxed_by_dft": {"cubic_cell_side_angstrom": 10.91, "positions_angstrom": {"H": [[2.201, 3.751, 9.782], [7.839, 6.312, 1.007], [1.836, 6.806, 5.92], [2.127, 6.713, 4.127], [6.289, 4.764, 1.883], [8.163, 0.335, 7.364], [0.29, 2.304, 3.44], [3.415, 8.303, 5.476], [1.552, 1.563, 10.605], [5.019, 7.729, 6.625], [10.194, 3.295, 10.371], [9.13, 10.893, 0.434]], "N": [[6.792, 0.674, 5.077], [1.183, 9.403, 0.145], [9.479, 0.417, 4.441], [3.844, 1.787, 9.434], [5.122, 10.273, 6.926], [3.68, 8.006, 0.317], [1.657, 3.229, 5.491], [3.211, 9.777, 9.063], [3.615, 10.725, 0.719], [6.68, 5.116, 5.339], [5.761, 1.628, 0.697], [10.799, 9.546, 2.784], [3.931, 5.694, 1.979], [8.024, 1.523, 9.599], [2.665, 10.852, 3.336], [1.625, 4.434, 2.735], [1.231, 2.076, 8.044], [5.769, 9.039, 4.52], [3.611, 8.34, 2.958], [10.484, 0.03, 9.107], [5.688, 6.116, 10.662], [7.588, 10.064, 2.606], [9.853, 7.863, 0.69], [8.015, 3.169, 0.984], [6.075, 1.908, 7.462], [3.888, 4.493, 4.586], [4.061, 1.677, 5.422], [5.636, 8.386, 9.107], [3.866, 2.662, 2.687], [6.108, 7.433, 2.237], [8.155, 9.529, 9.335], [4.009, 3.679, 7.342], [1.351, 7.094, 1.784], [5.084, 0.51, 3.091], [10.071, 5.139, 1.297], [8.274, 5.051, 9.835], [6.11, 5.444, 8.003], [7.499, 8.602, 6.545], [6.039, 3.421, 9.686], [5.704, 10.774, 9.718]], "Si": [[9.073, 6.68, 3.86], [10.426, 8.711, 6.566], [4.619, 7.273, 9.928], [3.068, 7.197, 1.699], [4.962, 2.736, 8.485], [8.266, 1.618, 4.677], [4.111, 10.102, 2.271], [9.139, 6.59, 1.606], [0.19, 5.312, 7.84], [4.629, 0.791, 10.64], [7.834, 4.82, 4.036], [8.65, 8.417, 5.203], [5.467, 2.084, 2.29], [5.0, 5.703, 5.152], [0.55, 0.516, 7.738], [4.834, 9.867, 8.567], [5.478, 0.931, 6.202], [3.345, 4.331, 2.94], [8.566, 8.506, 7.954], [7.606, 2.933, 2.723], [10.404, 7.374, 9.96], [0.708, 3.617, 4.01], [7.406, 5.047, 6.917], [10.019, 4.941, 5.035], [0.898, 5.38, 1.42], [2.18, 2.296, 9.485], [6.395, 10.49, 3.813], [9.204, 4.148, 0.146], [1.226, 5.598, 9.971], [10.747, 10.888, 5.601], [6.395, 9.086, 1.606], [8.966, 0.095, 9.877], [7.004, 2.388, 10.702], [2.861, 9.475, 10.728], [0.56, 3.229, 6.903], [0.371, 9.406, 9.459], [9.158, 9.9, 3.468], [5.603, 5.975, 1.444], [5.16, 7.669, 3.67], [5.849, 8.871, 6.232], [4.463, 5.39, 7.389], [2.958, 6.45, 8.713], [0.35, 8.534, 1.419], [2.452, 8.127, 4.374], [9.014, 3.092, 6.453], [1.228, 10.043, 3.924], [7.762, 1.677, 7.881], [6.543, 5.042, 9.622], [9.003, 6.055, 8.518], [6.65, 9.364, 10.144], [3.391, 3.26, 5.778], [3.639, 1.26, 3.797], [1.992, 9.55, 7.802], [1.355, 7.36, 7.206]]}}, "run_times": ["melt and quenches on learned NEPs in LAMMPS, and an anneal on PET-MAD-S 1.6, 6 runs (106 to 110 atoms): 4,641 to 6,155 s each on 4 vCPUs (AMD EPYC).", "r²SCAN+rVV10 relaxation in VASP, 6 runs (106 to 110 atoms): 392 to 1,032 s each on 16 vCPUs (AMD EPYC, Intel Xeon).", "r²SCAN response to a field in VASP, 4 runs (106 to 110 atoms): 747 to 1,849 s each on 16 vCPUs (AMD EPYC, Intel Xeon).", "r²SCAN+rVV10 force constants in VASP, 4 runs (106 to 110 atoms): 442 to 958 s each on 16 vCPUs (AMD EPYC).", "r²SCAN+rVV10 elastic constants in VASP, 6 runs (106 to 110 atoms): 656 to 1,627 s each on 16 vCPUs (AMD EPYC, Intel Xeon).", "HSE06 levels in VASP, 4 runs (106 to 110 atoms): 80 to 172 s each on 16 vCPUs (AMD EPYC, Intel Xeon).", "r²SCAN optical spectrum in VASP, 4 runs (106 to 110 atoms): 252 to 627 s each on 16 vCPUs (AMD EPYC, Intel Xeon)."]}